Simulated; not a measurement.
{"formula": "HfSeS", "space_group": "P2_1/m", "property": "effective masses", "method": {"name": "r²SCAN+rVV10 without spin–orbit coupling or phonons, as the bare bands' conductivity masses, averaged over each edge's carriers at 300 K", "program": "The DFT code and BoltzTraP2 26.3.1", "known_error": "In our tests against HSE06 with spin–orbit coupling, r²SCAN's mean masses were 8% off for the electrons of 12 semiconductors and 13% off for the holes of nine, which were mostly too light."}, "notes": ["The layers lie in the ab plane.", "A carrier's mass is the harmonic mean over directions.", "The distance to the next band is the least at one k-point, among the states within 0.1 eV of the edge.", "Coordinates of k are in the reciprocal axes of the conventional cell.", "The remaining notes are on the crystal's structure and ground state.", "With spin–orbit coupling a gap in r²SCAN+rVV10 is usually too narrow, so it needn't be nearer the real one than the gap without."], "caution": "The crystal's structure or ground state is in some doubt; see the notes after the results.", "values": {"electron_mass_mₑ": 0.7, "electron_masses_by_direction_mₑ": {"at 5° from the normal to the bc plane": 0.46, "along b": 0.61, "at 5° from c": 2.1}, "electron_mass_within_layers_mₑ": 0.53, "electron_density_of_states_mass_mₑ": 1.6, "effective_density_of_conduction_states_at_300_K_per_cm3": 5e+19, "conduction_bottom_at": "near k = (0.5, 0.47, −0.5)", "distance_to_the_next_conduction_band_eV": 0.0, "hole_mass_mₑ": 0.61, "hole_masses_by_direction_mₑ": {"along c": 0.4, "along b": 0.65, "along a": 1.2}, "hole_mass_within_layers_mₑ": 0.84, "hole_density_of_states_mass_mₑ": 1.5, "effective_density_of_valence_states_at_300_K_per_cm3": 4.5e+19, "valence_top_at": "Γ", "distance_to_the_next_valence_band_eV": 0.0}, "structure": {"cell": {"a": 6.388, "b": 3.691, "c": 6.099, "beta": 90.73}, "sites": [["Hf", "2e", 0.2452, 0.25, 0.0035], ["Se", "2e", 0.5867, 0.25, 0.2583], ["S", "2e", 0.9137, 0.25, 0.7671]], "relaxed_in": "r²SCAN+rVV10", "starting_structure": "a calculated one from the Alexandria database"}, "ground_state": {"method": "r²SCAN+rVV10", "program": "dft", "energy_above_hull_meV_per_atom": 2, "magnetic_order": "none"}, "notes_on_the_results": {"notes": ["The remaining notes are on the crystal's structure and ground state.", "At its size, the gap in r²SCAN+rVV10 is typically 20 to 40% too narrow, by our tests, and can be under half the real one."]}, "run_times": {"this_property": ["r²SCAN+rVV10 single point with band energies, 2 runs (6 atoms, 60 k-points): 7 s (bands at 1 k-point) and 10 s (bands at 117 k-points) on 4 vCPUs (AMD EPYC).", "r²SCAN+rVV10 single point with band energies, 4 runs (6 atoms, 60 k-points): from 8 s (bands at 290 k-points) to 10 s (bands at 320 k-points) on 16 vCPUs (AMD EPYC), summing to 35 s.", "BoltzTraP2, band interpolation and Boltzmann transport (6 atoms, 5 bands, 613 irreducible k-points): 9 s on 4 vCPUs (AMD EPYC).", "Together these used 11 vCPU-minutes."]}}